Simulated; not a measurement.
{"formula": "C", "space_group": "Fd-3m", "property": "point defect", "of": {"defect": "Ir on C's site"}, "method": {"name": "HSE06 supercell at one k-point, with the atoms relaxed from where r²SCAN left them after a search in PBEsol, and corrected for its size, with r²SCAN's changes of energy in a larger supercell of 280 atoms", "program": "VASP 6.6.1, with our DFT code for the band gap and the permittivities, and pydefect 0.10.1 for the correction", "known_error": "Twelve levels of V to Ni in five semiconductors, none an oxide or halide, lay 0.2 eV too near the valence band on average and up to 0.75; those tests had no larger supercell, no relaxation in the hybrid and no 4d or 5d guest. This method failed a later check on impurities of many sorts, though it would have passed without the cases in Ge. It missed 11 of 52 measured levels, and we allowed at most a fifth. With each missed one put at a band edge, it was off by 17% of the gap on average, and a guess of mid-gap by 24%. That leaves out 54 more, which it hadn't settled or hadn't been run for. Of the 33 in hosts other than Ge it missed 2, and was off by 9%, against that guess's 24%."}, "notes": ["Where Ir has a partly filled d or f shell, its levels are less sure, since its starting structures and spins come from semilocal functionals, and a hybrid too can misplace such a shell.", "Each charge's spin was chosen at a k-point that splits degenerate levels, and in PBEsol unless another came close there, so a higher one may be the true one. Only the nearest neighbours are listed, so longer bonds may be left out.", "Spin–orbit coupling is left out, though it is strong in the 5d shell of Ir, so any level or spin that involves that shell is less sure.", "The remaining notes are on the crystal's structure and ground state.", "A real form can lie above another if it is made at high pressure or temperature. DFT can also misrank two forms, as r²SCAN puts rutile above anatase, and hcp Co above bcc.", "The gap in r²SCAN is typically 20 to 30% too narrow, by our tests."], "caution": "Some of these results are doubtful; see the notes after them.", "values": {"host_band_gap_eV": 5.3, "stable_charges": [1, 0, -1], "transition_levels": [{"charges": "+1/0", "above_valence_band_eV": 3.19, "below_conduction_band_eV": 2.12}, {"charges": "0/-1", "above_valence_band_eV": 4.3, "below_conduction_band_eV": 1.01}], "capture_of_a_carrier": {"charge_before": 0, "captures": "hole", "zero_phonon_line_eV": 3.19, "relaxation_energy_eV": 0.31, "mean_phonon_energy_meV": 94, "huang_rhys_factor": 3.3, "classical_barrier_to_nonradiative_capture_eV": 6.65, "emission_peak_if_radiative_eV": 2.88, "emission_width_at_300_K_eV": 0.41}}, "structure": {"origin_choice": 2, "cell": {"a": 3.56}, "sites": [["C", "8a", 0.125, 0.125, 0.125]], "relaxed_in": "r²SCAN", "starting_structure": "a measured one from the Crystallography Open Database"}, "ground_state": {"method": "r²SCAN", "program": "our DFT code", "energy_above_hull_meV_per_atom": 113, "magnetic_order": "none"}, "notes_on_the_results": {"notes": ["Charges from +1 to −3 were calculated, in a supercell of 128 atoms whose images lie 10.1 Å apart. There, at one mean-value k-point, away from Γ, VASP relaxed 16 defect structures with PBEsol, and then, with r²SCAN, the best at each charge that the defect held. A relaxation stops, often at its first step in the second functional, once it is predicted to gain under 4 meV more in the first or 8 meV in the second, and that gain is counted. One that runs out of steps may have up to 50 meV left. The size correction (after Kumagai and Oba) uses a static permittivity of 5.8.", "VASP then relaxed the perfect cell and five of the defect's structures in HSE06, on the same lattice. The perfect cell's atoms hardly moved. The valence-band top is the perfect cell's highest level, moved by r²SCAN's step from its k-point to the true top, and the gap of 5.3 eV is HSE06's by our DFT code.", "With r²SCAN, VASP also relaxed the states that are stable or nearly so in a larger supercell, of 280 atoms whose images lie 12.8 Å apart, and corrected them likewise. That changed their energies by −0.26 eV at +1, −0.19 eV at 0 and −0.22 eV at −1. HSE06 wasn't run in that cell, and its energies at those charges are given the same changes.", "As the Fermi level rises through the gap, the defect's charge goes from +1 to 0, then −1. (+1/0) lies 3.19 eV above the valence-band top and 2.12 eV below the conduction-band bottom. (0/−1) lies 4.30 eV above the valence-band top and 1.01 eV below the conduction-band bottom.", "Counting from the valence-band top, the study from r²SCAN's energies, in the same gap, has (+1/0) at 3.29 eV; (0/−1) at 4.40 eV.", "At a charge of −1, it has 4 C at 1.84 to 1.87 Å, where C had 4 C at 1.54 Å, and lies 0.3 Å off the site. At a charge of 0, with one unpaired electron and 50% of the atoms' spin on one Ir, it has 4 C at 1.84 Å, where C had 4 C at 1.54 Å. At a charge of +1, it has 4 C at 1.83 Å, where C had 4 C at 1.54 Å.", "The defect's own relaxation in HSE06 gained 0.01 eV at +1, 0.02 eV at 0, 0.00 eV at −1, 0.02 eV at −2 and 0.02 eV at −3.", "At a charge of 0 the defect can capture a hole from the valence-band top, which frees 3.19 eV. The atoms then move, by 1.6 amu^½ Å in mass-weighted distance, and give 0.31 eV to phonons, so the emission peaks at 2.88 eV. By the forces that set off that motion, the phonons' mean energy is 94 meV, and so the Huang–Rhys factor is 3.3. That makes the band 0.40 eV wide at half its height in the cold, and 0.41 eV at 300 K. The two states' parabolas cross 6.7 eV up, which is the classical barrier to capture without light. Any error in HSE06's gap passes into these energies. Stiff modes rule the phonons' mean energy, so the Huang–Rhys factor is a lower bound. This isn't the light of a transition within Ir's own d or f shells, which wasn't calculated. In our one test, HSE06 put the emission of C in GaN 0.6 eV too low.", "HSE06 often makes so wide a gap too narrow, by a few tenths of an eV or, in the widest, by over 2 eV, so levels may lie further from one edge or both than is given, and one just inside the true gap may be missed.", "The functionals r²SCAN, HSE06 and DD-RSH-CAM agree that this defect can turn positive (a donor level) or negative (an acceptor level), and that it is stable at a charge of +1, 0 and −1. A level counts here however deep it is, and needn't dope the crystal. Of the levels that can be compared, (+1/0) differs most: r²SCAN, HSE06 and DD-RSH-CAM put it 62%, 60% and 61% of the way up their gaps, and differ by 2% of the gap. These results aren't independent: each hybrid starts from r²SCAN's structures and spins and tries no other charge, and r²SCAN takes HSE06's band edges.", "Across a series of dopants on C's site in this crystal, r²SCAN, HSE06 and DD-RSH-CAM agree on the trend of the levels that all three give as values. Among 16 dopants, 226 pairs of those levels have the same charges and lie at least 5% of the gap apart in some functional, and all three put 226 of these pairs in the same order. That leaves out any level that one of them doesn't settle, on which they may agree less. On whether a dopant can turn positive, negative, both or neither anywhere in the gap, they agree for 14 of the 15 whose stable charges all three give.", "The remaining notes are on the crystal's structure and ground state.", "Another structure of this formula, a measured one (COD 1200018) in space group R-3m, whose strongest bonds, judged by their lengths, form layers, lies 113 meV per atom below the crystal."]}, "run_times": {"this_property": ["Our DFT code, r²SCAN single point (2 atoms, 9×9×9 k-mesh): 3 s on 4 vCPUs (AMD EPYC).", "Our DFT code, HSE06 single point with band energies (2 atoms, 432 k-points, bands at 2 k-points): 3 s on 16 vCPUs (Intel Xeon).", "Our DFT code, r²SCAN single point with band energies (2 atoms, 12×12×12 k-mesh, bands at 4 k-points): 2 s on 4 vCPUs (AMD EPYC).", "Our DFT code, r²SCAN DFPT Γ-point phonons, permittivity and Born charges with their ground state (2 atoms, 9×9×9 k-mesh, further k-points of its own for the field's response): 4 s on 4 vCPUs (AMD EPYC).", "pydefect, finite-size charge corrections, 25 runs: 2 to 3 s each on 4 vCPUs, summing to 56 s.", "Its runs, timed or not, include those on the perfect crystal, and the semilocal search for the defect's structures."]}}